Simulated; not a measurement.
{"formula": "K2Se", "space_group": "Fm-3m", "property": "relaxed structure and ground state", "method": {"name": "LDA", "program": "dft", "in_general": "The crystal is relaxed with density functional theory in a plane-wave PAW code, using LDA, the local density approximation, with spin. DFT starts from a learned potential's guess (PET-MAD or PET-OMat) where that lies near the starting structure, and from the starting structure too where the guess goes far. A few collinear magnetic orders are tried wherever a moment survives, and the relaxation keeps the starting symmetry unless such an order lowers it. All this is at 0 K, for perfectly ordered crystals, without zero-point energy, spin–orbit coupling, a Hubbard U or long-range dispersion forces.", "caveats": ["Its PAW files were made for PBE, and in tests two programs' LDA formation energies typically differed by 0.01 eV per atom, and by 0.02 in oxides."]}, "structure": {"cell": {"a": 7.454}, "sites": [["K", "8c", 0.25, 0.25, 0.25], ["Se", "4a", 0, 0, 0]], "relaxed_in": "LDA", "starting_structure": "a measured one from the Crystallography Open Database", "before_relaxation": {"space_group": "Fm-3m", "cell": {"a": 7.676}, "sites": [["K", "8c", 0.25, 0.25, 0.25], ["Se", "4a", 0, 0, 0]]}}, "values": {"volume_Å3_per_atom": 34.51, "density_g_per_cm3": 2.52, "formation_energy_eV_per_atom": -1.14, "band_gap_eV": 2.07, "least_direct_gap_eV": 2.3, "magnetic_order": "none"}, "measured": ["Measured at an unlisted temperature: a = 7.676 Å (Zintl et al., Zeitschrift für Elektrochemie und angewandte physikalische Chemie 40, 588, 1934; COD 1011376). Cells that old were often given in kX units, and so may be 0.2% too short. The relaxed volume is 8.4% smaller."], "notes_on_the_results": {"notes": ["Relaxed K₂Se: space group Fm-3m, 3 atoms in the primitive cell, 34.51 Å³ per atom, 2.52 g/cm³", "Neighbours: K has 4 Se at 3.23 Å [KSe₄ tetrahedron]. Se has 8 K at 3.23 Å [SeK₈ cube]. The shortest K–K distance is 3.73 Å.", "Formation energy: −1.140 eV per atom, from bcc K (space group Im-3m) and trigonal Se (space group P3_121).", "Magnetism: no moments survive from a start with parallel spins.", "Band gap (LDA): 2.07 eV, indirect, from X to Γ. The least direct gap is 2.30 eV, at Γ."]}, "run_times": {"this_calculation": ["LDA single point, 2 runs (3 atoms): 2 s (7×7×7 k-mesh) and 3 s (5×5×5 k-mesh, spin-polarised) on 4 vCPUs (Intel Xeon).", "LDA relaxation (3 atoms, 5×5×5 k-mesh, 5 steps): 4 s on 4 vCPUs (Intel Xeon).", "LDA single point with band energies, 2 runs (3 atoms, 5×5×5 k-mesh): 2 s (bands at 30 k-points) and 2 s (bands at 5 k-points) on 4 vCPUs (Intel Xeon).", "Together these used 52 vCPU-seconds."]}}